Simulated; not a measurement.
{"title": "Diffusion of Be through Ta₂N, by Ta vacancies", "series": ["Be in conducting nitrides, on a metal's site", "Guests in Ta₂N, on the Ta site"], "method": "Plane-wave PAW DFT in our DFT code, in a neutral periodic cell of the ideal crystal, of fixed size, at 0 K, with no zero-point energy or spin–orbit coupling. The learned potential PET-OMat-S 1.0 proposed starting structures, and gives none of the values. r²SCAN relaxed them with quicker settings: a 2×2×2 k-mesh, a smearing of 0.2 eV, coarser grids, larger cores for a host's late metals, and plane waves that fade out around 390 eV. r²SCAN's energies are single points at those structures, on a 6×6×6 mesh (interpolated from a coarser one) with that cutoff at 510 eV and a search for lower electronic and magnetic states, and are extrapolated from a smearing of 0.1 eV to none. PBEsol, RPBE and optB86b-vdW gave single points on the coarse mesh, with spin only where r²SCAN has moments and with those structures stretched to each one's own lattice, and take r²SCAN's correction for the mesh. Tantalum has 13 valence electrons.", "search": "The potential found 31 forms and tried 120 paths between them. r²SCAN then made 20 relaxations, screened the saddles that could matter by single points, and made 10 climbing-image elastic bands, from bent starts. No saddle's vibrations were calculated. The search allows one vacancy, within 5.5 Å of the guest, and at most one host atom on a wrong site, so it leaves out clusters of vacancies. This is diffusion through the perfect lattice, while in a real film grain boundaries are often much faster.", "definitions": "The migration barrier is the highest saddle of the lowest path found on which the guest can travel without end, over the defect's lowest form. The pair has to travel as a whole, so the vacancy must also get round the guest, or leave it and come back. A binding energy is positive where the two attract. The activation energies are the highest saddle over the lone guest on its site, with and without the cost of making the vacancy, and hold at low temperature while few guests are paired. But where a vacancy costs less than the binding energy, most guests on these sites are paired in equilibrium, so the one with equilibrium vacancies counts from the pair, and equals the migration barrier. Clusters aren't allowed for. A guest that prefers another sort of site has to pay that difference too. A removed host atom goes to a reservoir at either of two limits. Each is where the host meets that pure element (body-centred cubic Ta; N₂ gas) or, if that comes first, where the other element's vacancies cost nothing. Each method has its own limits, which are named as in r²SCAN. These are outer bounds, which ignore antisites, the host's other compounds and any that the guest would form. A relaxation volume is by how much the defect would swell the crystal at a fixed shape (which the bulk modulus also assumes), and directions are on the conventional cell's three axes.", "known_errors": "Against measurements, the main method's activation energies with equilibrium vacancies, taken at a pure element's chemical potential or midway between the two and not at these records' narrower limits, were 51% off on average (2.25 eV, and at worst 101% too high, for Mo in MoSi₂) for 10 cases in TiC, ZrC, NbC, NiAl, MoSi₂, TiSi₂, CoSi₂ and TiN, and 9 were too high. That misses our mark for the values. The other functionals erred alike. The cell's size and the search's limits explain a part. The rest, which wasn't tested, is probably that real samples are off stoichiometry, and diffuse by clusters of defects or along boundaries. So diffusion in a real film may be many decades faster. The barrier wasn't checked apart from the other terms. In tests, a final mesh 1.6 times as dense moved 9 barriers by 0.01 eV on average (0.4% of their size, and 0.03 eV at most), and 21 vacancies' formation energies by 0.03 eV on average (1.4% of their size, and 0.13 eV at most). Cells of twice the size moved 14 barriers by 0.09 eV on average (3.0% of their size, and 0.39 eV at most), and 12 vacancies' formation energies by 0.07 eV on average (2.3% of their size, and 0.29 eV at most). VASP in our DFT code's place moved 7 barriers by 0.01 eV on average (0.3% of their size, and 0.02 eV at most), and 4 vacancies' formation energies by 0.01 eV on average (0.3% of their size, and 0.02 eV at most). The search can miss a lower path or form. Of 53 routes that a test searched again, twice as hard and with other potentials, 4 ended with a saddle or a resting form over 0.1 eV lower, and 2 with one that much higher, by up to 23% of the barrier. Binding energies are less sure in proportion. The denser mesh moved 7 of them by 0.03 eV on average (9% of their size, and 0.06 eV at most), and the larger cells moved 10 by 0.04 eV (10%, and 0.14 eV at most).", "host": {"name": "Ta₂N", "structure": "ε-Fe₂N type, a hexagonal metal with half its octahedral holes filled", "space_group": "P-31m (162)", "r²SCAN lattice constants, Å": [5.29, 5.29, 4.931], "r²SCAN bulk modulus, GPa": 298, "supercell": "108 sites, at least 11.67 Å from their images", "formation energy, eV per atom": {"r²SCAN": -1.03, "PBEsol": -1.06, "RPBE": -0.78, "optB86b-vdW": -1.03}, "r²SCAN mean Bader charges, e": {"Ta": 0.93, "N": -1.86}, "r²SCAN chemical potentials, in eV from the pure elements'": {"Ta-rich": {"Ta": 0.0, "N": -3.09}, "N-rich": {"Ta": -1.54, "N": 0.0}}}, "values": {"migration barrier, eV": {"r²SCAN": 3.24, "PBEsol": 3.21, "RPBE": 2.98, "optB86b-vdW": 3.15}, "vacancy's formation energy, eV": {"against pure Ta": {"r²SCAN": 2.55, "PBEsol": 2.77, "RPBE": 2.24, "optB86b-vdW": 2.67}, "Ta-rich": {"r²SCAN": 2.55, "PBEsol": 2.77, "RPBE": 2.24, "optB86b-vdW": 2.67}, "N-rich": {"r²SCAN": 1.0, "PBEsol": 1.18, "RPBE": 1.06, "optB86b-vdW": 1.12}}, "activation energy with equilibrium vacancies, eV": {"Ta-rich": {"r²SCAN": 5.37, "PBEsol": 5.7, "RPBE": 4.87, "optB86b-vdW": 5.46}, "N-rich": {"r²SCAN": 3.83, "PBEsol": 4.11, "RPBE": 3.69, "optB86b-vdW": 3.92}}, "binding energy of the lowest pair, eV": {"r²SCAN": 0.41, "PBEsol": 0.28, "RPBE": 0.35, "optB86b-vdW": 0.35}, "activation energy at a fixed concentration of vacancies, eV": {"r²SCAN": 2.83, "PBEsol": 2.93, "RPBE": 2.63, "optB86b-vdW": 2.8}, "r²SCAN binding energy of a pair 4.93 Å apart, partly with the quicker settings, eV": -0.04, "the path's highest hop that moves the guest": {"in which": "an atom of Ta moves 3.09 Å and the guest moves 1.29 Å", "its top over the lowest pair, eV": {"r²SCAN": 3.24, "PBEsol": 3.21, "RPBE": 2.98, "optB86b-vdW": 3.15}}, "directions": "That barrier is for travel within the (0 0 1) plane or any equivalent. A vacancy that goes further than 5.5 Å from the guest wasn't tried, and might open more directions at that barrier.", "migration barrier in all three dimensions (an upper bound), eV": {"r²SCAN": 3.6, "PBEsol": 3.41, "RPBE": 3.34, "optB86b-vdW": 3.39}, "agreement": "r²SCAN, PBEsol, RPBE and optB86b-vdW put the migration barrier from 2.98 to 3.24 eV, a spread of 8% of r²SCAN's value."}, "rates": {"about": "Each is log₁₀ of a rate in s⁻¹, as ν exp(−E/kT) with that functional's energy. ν is 2.9 THz, the frequency in a sine-shaped well of the limiting hop's r²SCAN height, length and mass. That leaves out the entropy and the number of equivalent hops, which can add two or more decades, and an error of 0.1 eV is 0.75 decades at 400 °C.", "one pair's passages over the highest saddle": {"100 °C": {"r²SCAN": -31.3, "PBEsol": -30.9, "RPBE": -27.8, "optB86b-vdW": -30.1}, "400 °C": {"r²SCAN": -11.8, "PBEsol": -11.6, "RPBE": -9.8, "optB86b-vdW": -11.1}, "800 °C": {"r²SCAN": -2.7, "PBEsol": -2.6, "RPBE": -1.5, "optB86b-vdW": -2.3}}}, "the lowest form, in r²SCAN": {"form": "The guest lies off the sites, 1.51 Å from the nearest. Empty sites: Ta (1.5 Å from the guest), Ta (1.5 Å from the guest).", "guest's nearest atoms' distances, Å": {"N": [1.67]}, "guest's moment, μB": 0.0, "relaxation volume, Å³": -5.6, "atoms around the guest (x y z from it, Å)": "N 1.45 0.84 0.00; Ta -0.33 -2.24 -1.31; Ta -2.10 0.84 1.31; Ta 2.27 -0.69 -1.14; Ta 0.54 2.31 1.14; N -1.20 -0.73 -2.52; N -1.24 -0.67 2.52; Ta -2.03 -2.15 1.22; Ta -2.87 -0.68 -1.22"}, "the highest saddle, in r²SCAN": {"on a hop in which": "an atom of Ta moves 3.09 Å and the guest moves 1.29 Å", "guest's nearest atoms' distances, Å": {"N": [1.69]}, "guest's Bader charge, e": 1.28, "guest's Bader volume, Å³": 4.2, "guest's moment, μB": 0.0, "relaxation volume, Å³": -2.5, "atoms around the guest (x y z from it, Å)": "N 1.38 -0.19 0.95; N -1.34 1.35 -1.60; Ta -1.66 -1.91 -0.03; Ta 0.44 1.34 2.13; Ta 2.21 1.33 -0.29; Ta 0.40 -1.66 2.14; Ta 2.10 -1.76 -0.33; Ta -0.45 2.79 -0.31; N -1.35 -1.73 -1.92; Ta -2.25 -0.22 2.13; Ta 0.40 1.31 -2.80; Ta -3.02 1.20 -0.33; Ta 0.45 -1.73 -2.77; N 1.32 2.84 -1.55"}, "path": {"about": "Energies here are r²SCAN's with the quicker settings, over form A, which is the lowest with the final ones. These hops can be repeated without end, and each round advances the guest by 2.65 Å along [1 1 0] on average.", "forms": {"A": {"energy, eV": 0.0, "form": "The guest lies off the sites, 1.51 Å from the nearest. Empty sites: Ta (1.5 Å from the guest), Ta (1.5 Å from the guest)."}, "B": {"energy, eV": 0.14, "form": "The guest lies off the sites, 1.41 Å from the nearest. Empty sites: Ta (1.4 Å from the guest), Ta (1.7 Å from the guest)."}, "C": {"energy, eV": 0.27, "form": "The guest is on a site of Ta, 0.5 Å from its centre. Empty site: Ta (3.2 Å from the guest)."}}, "hops": [{"from": "B", "to": "C", "in which": "an atom of Ta moves 2.95 Å and the guest moves 1.81 Å", "top, eV": 2.95}, {"from": "C", "to": "B", "in which": "an atom of Ta moves 2.95 Å and the guest moves 1.81 Å", "top, eV": 2.95}, {"from": "B", "to": "B", "in which": "an atom of Ta moves 3.09 Å and the guest moves 1.29 Å", "top, eV": 3.27}]}, "run_times": ["r²SCAN relaxation of the perfect supercell, in our DFT code (108 atoms): 62 s on 16 vCPUs (AMD EPYC).", "r²SCAN single points at the full cutoff, on the fine mesh with a search for lower electronic states, and on the coarse mesh, in our DFT code, 2 runs (107 to 108 atoms): 356 to 373 s each on 32 vCPUs (AMD EPYC).", "single points in PBEsol, RPBE, optB86b-vdW, in our DFT code, 2 runs (107 to 108 atoms): 112 to 140 s each on 8 vCPUs (AMD EPYC).", "relaxations of a reference crystal or molecule in each functional, in our DFT code, 8 runs (1 to 9 atoms): 5 to 60 s each on 8 vCPUs (AMD EPYC).", "a search for forms and paths with the learned potential PET-OMat-S 1.0, which only proposes structures (107 atoms): 1,430 s on 8 vCPUs (AMD EPYC).", "a stretch of the search for the lowest path, which is many r²SCAN relaxations and elastic bands, in our DFT code (107 atoms): 460 s on one H100.", "r²SCAN single points at the full cutoff, on the fine mesh with a search for lower electronic states, and on the coarse mesh, in our DFT code, 6 runs (107 to 108 atoms): 35 to 46 s each on one H100.", "single points in PBEsol, RPBE, optB86b-vdW, in our DFT code, 2 runs (107 to 108 atoms): 10 to 40 s each on one H100.", "a search for single sites' forms with the learned potential PET-OMat-S 1.0, which only proposes structures, 2 runs (107 to 108 atoms): 100 to 506 s each on 4 vCPUs (AMD EPYC).", "r²SCAN relaxations of one site, in our DFT code, 2 runs (107 to 108 atoms): 264 to 358 s each on 8 vCPUs (AMD EPYC, AMD EPYC 9755)."]}